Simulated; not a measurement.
{"formula": "Cd4ZnTe5", "space_group": "R3m", "property": "point defect", "of": {"defect": "In on Cd's site", "site": ["Cd", "3a", 0, 0, 0.1969]}, "method": {"name": "r²SCAN+rVV10 supercell at one k-point, searched from several starting structures in PBEsol, corrected for its size, and set against HSE06's band edges", "program": "VASP 6.6.1, with our DFT code for the band edges and the permittivity, and pydefect 0.10.1 for the correction", "known_error": "Twenty donors' levels were 0.15 eV from measured ones on average, but the seven deeper than 0.1 eV were 0.4 off and the worst 1.4; formation energies were 0.5 eV off for Schottky and Frenkel pairs, nearly all in halides, and a like calculation of neutral oxygen vacancies was 0.8 eV off."}, "notes": ["Charges from +1 to −3 were calculated, in a supercell of 70 atoms whose images lie 12.0 Å apart. There, at one mean-value k-point, away from Γ, VASP relaxed 23 defect structures with PBEsol, and then, with r²SCAN+rVV10, the best at each charge that the defect held. A relaxation stops, often at its first step in the second functional, once it is predicted to gain under 4 meV more in the first or 8 meV in the second, and that gain is counted. One that runs out of steps may have up to 50 meV left. The size correction (after Kumagai and Oba) uses a static permittivity of 10.5 to 10.7 by axis. Of three sites it is on the one that is lowest at a charge of +1, by 0.03 and 0.03 eV in PBEsol. Its other charges were started only there, and on another site its levels may differ. Of the four sites that Cd has, only three were calculated.", "Only the nearest neighbours are listed, so longer bonds may be left out.", "The remaining notes are on the crystal's structure and ground state.", "Without spin–orbit coupling, a narrow gap in r²SCAN+rVV10 of a compound of Sb, Te, Hg or Tl can be too wide as well as too narrow.", "With spin–orbit coupling a gap in r²SCAN+rVV10 is usually too narrow, so it needn't be nearer the real one than the gap without."], "caution": "Some of these results are doubtful; see the notes after them.", "structure": {"cell": {"a": 4.543, "c": 55.94}, "sites": [["Cd", "3a", 0, 0, 0], ["Cd", "3a", 0, 0, 0.1969], ["Cd", "3a", 0, 0, 0.4015], ["Cd", "3a", 0, 0, 0.5985], ["Zn", "3a", 0, 0, 0.7997], ["Te", "3a", 0, 0, 0.1465], ["Te", "3a", 0, 0, 0.3512], ["Te", "3a", 0, 0, 0.5482], ["Te", "3a", 0, 0, 0.7526], ["Te", "3a", 0, 0, 0.9497]], "relaxed_in": "r²SCAN+rVV10", "starting_structure": "a calculated one from the Alexandria database"}, "values": {"host_band_gap_eV": 1.57, "stable_charges": [1, 0], "transition_levels": [{"charges": "+1/0", "above_valence_band_eV": 1.56, "below_conduction_band_eV": 0.01, "kind": "shallow donor"}], "formation_energy_with_fermi_level_at_valence_band_top_eV": {"+1": -0.77, "0": 0.79, "-1": 2.56}, "formation_energy_with_fermi_level_in_mid_gap_eV": 0.02, "growth_for_these_energies": {"favours_the_defect": "most", "chemical_potentials_from_elements_at_0_K_eV": {"In": -0.01, "Cd": -0.16}, "in_equilibrium_with": ["the phases into which the crystal would decompose, in its place", "solid CdTe from the Materials Project", "solid InTe (structure by analogy)"]}}, "ground_state": {"method": "r²SCAN+rVV10", "program": "our DFT code", "energy_above_hull_meV_per_atom": 14, "magnetic_order": "none"}, "notes_on_the_results": {"notes": ["Aligned by the mean electrostatic potential, HSE06's valence-band top lies 0.23 eV below r²SCAN+rVV10's, and its conduction-band bottom 0.21 eV above r²SCAN+rVV10's, whose gap is 1.14 eV with the supercell's settings. These values leave out spin–orbit coupling, which narrows the ground state's gap by 0.26 eV. Unless it is said below, a deep level stays put while those edges move, so its depth changes by that edge's shift.", "The level (+1/0) is shallow: no deeper state of its electron was found by a search that began in PBEsol, and a hydrogen-like model with a calculated band mass of 0.12 free-electron masses binds it by roughly 0.014 eV. No negative state was found to be stable in the gap (though the crossing (+1/−1) lies only 0.09 eV inside the conduction band).", "At a charge of +1, it has 4 Te at 2.80 Å, where Cd had 4 Te at 2.81 Å.", "At a charge of −1 it or the atoms near it can rearrange, but the best such structure that was found misses being stable by 0.19 eV where it comes nearest: it has 1 Zn at 2.89 Å, 3 Te at 2.96 to 3.03 Å and 2 Cd at 3.29 to 3.31 Å, where Cd had 4 Te at 2.81 Å (of which 1 Te is now 4.21 Å away), and lies 1.9 Å off the site.", "These energies put the crystal 14 meV per atom above its competing phases of other formulas, which is within the functional's error, so it is taken as level with them, which narrows the chemical potentials' range or fixes them.", "With the Fermi level at the valence-band top, the formation energy is 5.19 eV at a charge of −2 and 7.98 eV at −3. By these runs those charges are never stable, and in a larger cell the defect may not keep them.", "With the Fermi level less than 0.77 eV above the valence-band top its energy is below zero, so it would form until it had pushed the Fermi level back."]}, "run_times": {"this_property": ["Our DFT code, r²SCAN single point, 2 runs (10 atoms): 5 s (25 k-points) and 25 s (128 k-points) on 4 vCPUs.", "Our DFT code, r²SCAN single point with band energies (10 atoms, 25 k-points, bands at 35 k-points): 5 s on 16 vCPUs (AMD EPYC).", "Our DFT code, r²SCAN single point with band energies, 2 runs (10 atoms): 9 s (64 k-points, bands at 4 k-points) and 12 s (25 k-points, bands at 7 k-points) on 4 vCPUs (Intel Xeon 6975P-C).", "Our DFT code, HSE06 single point with band energies (10 atoms, 49 k-points, bands at 1 k-point): 85 s on 16 vCPUs (AMD EPYC).", "Our DFT code, r²SCAN DFPT Γ-point phonons, permittivity and Born charges with their ground state (10 atoms, 100 k-points, 200-point k-mesh for the density and further k-points of its own for the field's response): 9 s on one H100 GPU.", "pydefect, finite-size charge corrections, 30 runs: 2 to 6 s each on 4 vCPUs (AMD EPYC), summing to 85 s.", "Its runs, timed or not, include those on the perfect crystal, and any on an element, but not those behind its hull of competing phases."]}}